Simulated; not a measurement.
{"formula": "Cu2SnS3", "space_group": "Cc", "property": "the optical frequencies, with the atoms that move in each", "method": {"name": "lattice dynamics at Γ, starting from the crystal as relaxed in MS2", "program": "VASP 6.6.1", "run_in": "MS2", "as_run": ["VASP calculated the vibrations at Γ from displacements in MS2, for the relaxed crystal."], "in_general": "The harmonic frequencies at the zone centre of the primitive cell are calculated in the ground state's own method and magnetic order, for a metal or an insulator. They leave out the longitudinal shift, anharmonicity and the rest of the zone, so they can't show that a crystal is stable. Against 15 or more crystals' measurements, r²SCAN's and HSE06's highest frequency was typically 2 or 3% off, more if soft. Our DFT code gives the force constants, or VASP the forces on displaced atoms, from which our own scripts take them. The scripts impose the crystal's symmetry and the acoustic sum rule, and find the modes."}, "notes": ["VASP calculated the vibrations at Γ from displacements in MS2, for the relaxed crystal."], "values": {"lowest_optical_vibration_at_Γ_in_cm⁻¹": 51, "highest_vibration_at_Γ_without_the_longitudinal_shift_in_cm⁻¹": 344}, "structure": {"cell": {"a": 6.663, "b": 11.537, "c": 6.692, "beta": 109.72}, "sites": [["Cu", "4a", 0, 0.081, 0], ["Cu", "4a", 0.0103, 0.249, 0.4999], ["Sn", "4a", 0.023, 0.4058, 0.0192], ["S", "4a", 0.3709, 0.0906, 0.1171], ["S", "4a", 0.3755, 0.2631, 0.6371], ["S", "4a", 0.4106, 0.4147, 0.1372]], "relaxed_in": "MS2", "starting_structure": "a measured one from the Crystallography Open Database"}, "notes_on_the_results": {"notes": ["Optical vibrations at Γ in cm⁻¹, each with the element that has the largest share of its kinetic energy: 51 (51% Cu), 55 (50% Cu), 59 (77% Cu), 67 (59% Cu), 69 (47% Cu), 75 (63% Cu), 81 (58% Cu), 81 (59% Cu), 84 (55% Cu), 86 (52% Cu), 128 (73% Cu), 128 (46% Cu), 142 (83% Cu), 144 (93% Cu), 145 (81% Cu), 227 (79% S), 229 (80% S), 237 (72% S), 246 (77% S), 250 (81% S), 262 (96% S), 268 (89% S), 273 (86% S), 275 (94% S), 279 (83% S), 279 (94% S), 285 (87% S), 288 (86% S), 302 (97% S), 320 (86% S), 323 (87% S), 340 (80% S), 344 (81% S).", "Each element's frequency in cm⁻¹, if one of its atoms moved in every primitive cell, all in step, with the other atoms held, as a root mean square over sites and directions: Cu 127, Sn 155 and S 262. The root mean square of all the frequencies at Γ, with the three acoustic ones as zero, is 209 cm⁻¹."]}, "run_times": {"this_calculation": ["VASP, MS2 forces in one displaced cell for Γ phonons, 36 runs (12 atoms, 448 k-points): 18 min to 3.5 h each on 16 vCPUs, summing to 17 h."]}}